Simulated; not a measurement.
{"formula": "Ca2InMoO6", "space_group": "P2_1/c", "property": "altermagnetism and spin splitting", "method": {"name": "r²SCAN+U (U = 2.7 eV on Mo)", "program": "dft", "known_error": "Its classing of a given order agreed with a second analysis for all 137 antiferromagnets in our tests, so it is as sure as the calculated order and structure."}, "notes": ["In the calculated order, spins are opposed in all of the Mo–Mo pairs at 5.47 Å and in none at 5.57 Å. The real crystal's pattern can be another.", "The remaining notes are on the crystal's structure and ground state.", "The gap in r²SCAN+U may be too narrow, but a U on Mo or W can also open a gap in a crystal that is really a metal.", "r²SCAN+U can choose the wrong magnetic order, or give one to a crystal that really has none.", "A U can give moments to a compound with one d electron that really has none, as it does the metal SrVO₃, and VO₂, whose ions really pair."], "values": {"is_altermagnet": false, "largest_spin_moment_within_a_sphere_μB": 0.53, "best_other_order_less_best_altermagnet_meV_per_magnetic_atom": -0.8}, "structure": {"cell": {"a": 5.47, "b": 5.721, "c": 9.57, "beta": 124.32}, "sites": [["Ca", "4e", 0.2618, 0.057, 0.7499], ["In", "2a", 0, 0, 0], ["Mo", "2d", 0.5, 0, 0.5], ["O", "4e", 0.153, 0.0456, 0.2594], ["O", "4e", 0.2643, 0.6828, 0.0483], ["O", "4e", 0.3746, 0.2083, 0.0614]], "relaxed_in": "r²SCAN+U (U = 2.7 eV on Mo)", "starting_structure": "a calculated one from the Alexandria database"}, "ground_state": {"method": "r²SCAN+U", "program": "dft", "energy_above_hull_meV_per_atom": 20, "magnetic_order": "antiferromagnetic"}, "notes_on_the_results": {"notes": ["It isn't an altermagnet, since a translation takes one spin's atoms to the other's, which makes the two spins' bands the same at every k-point. Of the orders that were searched, the best altermagnet lies 0.8 meV per Mo higher. That compares the best order of each sort on the structure and k-points of the search's rougher runs, and so leaves out what each gains by relaxing."]}}